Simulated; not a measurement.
{"formula": "Rb3LaTb2Se6", "space_group": "C2/m", "property": "relaxed structure and formation energy", "method": {"name": "r²SCAN+rVV10", "program": "our DFT code"}, "notes": ["A learned potential took the relaxation's first steps, and DFT finished it. No distortion of lower symmetry was looked for, except any that an order of spins or orbitals brings, so the crystal may be unstable against one.", "The hull is built from a list of measured and predicted phases of these elements, in the same method. Most of those were relaxed by a learned potential and then loosely by DFT, which in a few left the potential's cell as it was.", "A label such as Rb1 counts that element's sites, in the structure's order.", "The formation energy is relative to bcc Rb, double hcp La, hcp Tb (taken without spin, though weak 5d moments would lower that metal by about 20 meV per atom in r²SCAN with 4f frozen) and trigonal Se.", "Our list of phases has no other structure of this formula, so none was compared.", "Tb is calculated as trivalent, with its 4f electrons held in the core, so their moment and levels are left out. Its PAW file is pslibrary's, regenerated with an added f projector that was set by agreement with VASP.", "Holding 4f in the core leaves false steps in formation energy from one lanthanide to the next. The energy above the hull mostly cancels these steps. A frozen 4f shell overstates the lanthanides' contraction. In our r²SCAN tests against measured cells, insulators' volumes were typically 2% too large with Pr or Nd and 1 to 2% too small with Dy to Tm, against 0.5% too large with Y, La or Lu.", "The gap in r²SCAN+rVV10 is usually too narrow, but the 4f levels that are left out, above all Pr's and Tb's, can really lie inside a wide gap, and make the real one narrower still."], "structure": {"cell": {"a": 7.421, "b": 12.857, "c": 8.275, "beta": 107.42}, "sites": [["Rb", "2a", 0, 0, 0], ["Rb", "4g", 0, 0.3357, 0], ["La", "2d", 0, 0.5, 0.5], ["Tb", "4h", 0, 0.1669, 0.5], ["Se", "4i", 0.2219, 0, 0.6996], ["Se", "8j", 0.2392, 0.3277, 0.7005]], "relaxed_in": "r²SCAN+rVV10", "before_relaxation": {"source": "a calculated one from the Alexandria database", "space_group": "C2/m", "cell": {"a": 7.498, "b": 12.988, "c": 8.386, "beta": 107.36}, "sites": [["Rb", "2a", 0, 0, 0], ["Rb", "4g", 0, 0.3348, 0], ["La", "2d", 0, 0.5, 0.5], ["Tb", "4h", 0, 0.1668, 0.5], ["Se", "4i", 0.2222, 0, 0.6977], ["Se", "8j", 0.238, 0.3281, 0.698]]}}, "values": {"formation_energy_eV_per_atom": -2.053, "energy_above_hull_meV_per_atom": 5, "band_gap_eV": 2.35, "gap_is_direct": false, "least_direct_gap_eV": 2.71, "density_g_per_cm3": 5.23, "volume_Å3_per_atom": 31.39, "magnetic_order_without_4f_moments": "none", "dimensions_of_bonding": 3, "is_polar": false, "nearest_neighbours_Å": {"Tb–Se": 2.9, "La–Se": 3.0, "Rb–Se": 3.37}, "neighbours": {"Rb1": "6 Se (2 at 3.37 and 4 at 3.45 Å) [RbSe₆ octahedron, angles 76 to 104°]", "Rb2": "6 Se (2 at 3.38, 2 at 3.44 and 2 at 3.46 Å) [RbSe₆ octahedron, angles 76 to 104°]", "La": "6 Se (2 at 3.00 and 4 at 3.01 Å) [LaSe₆ octahedron, angles 85 to 95°]", "Tb": "6 Se at 2.90 Å [TbSe₆ octahedron, angles 85 to 93°]", "Se1": "2 Tb at 2.90 Å, 1 La at 3.00 Å and 3 Rb (1 at 3.37 and 2 at 3.44 Å)", "Se2": "2 Tb at 2.90 Å, 1 La at 3.01 Å and 3 Rb (1 at 3.38, 1 at 3.45 and 1 at 3.46 Å)"}, "lowest_mixture_of_other_formulas": [{"formula": "RbTbSe2", "space_group": "R-3m", "share_of_atoms": 0.667, "formation_energy_eV_per_atom": -2.043, "structure_is_from": "the Materials Project"}, {"formula": "RbLaSe2", "space_group": "R-3m", "share_of_atoms": 0.333, "formation_energy_eV_per_atom": -2.088, "structure_is_from": "the Materials Project"}], "energy_above_that_mixture_meV_per_atom": 5}, "notes_on_the_results": {"notes": ["Through its 6 Se, La shares edges with 6 Tb. Through its 6 Se, Tb shares edges with 3 La and 3 Tb. That count leaves out Rb.", "No moments survive from a start with parallel spins.", "The band gap is indirect, from Γ to the zone-boundary point k = (0, 1, 0). The least direct gap lies at a point near k = (0.5, 0.39, −0.47). Here k is in the reciprocal axes of the conventional cell."], "on_the_method": {"known_error": "On compounds with a large volume per atom in our tests, it missed measured formation enthalpies by 0.06 eV per atom and volumes by 1.7% on average. Its competing phases and elements may have used any of our builds. Put on one zero, their energies agreed within 0.13 meV per atom in nine of ten, but about one magnetic run in fifty ended in another state."}}, "run_times": {"relaxation_and_ground_state": ["The learned potential PET-OMat, first guess at the structure, which DFT may not use (12 atoms): 10 s on 4 vCPUs (Intel Xeon).", "Our DFT code, r²SCAN+rVV10 single point (12 atoms, 3×3×3 k-mesh, spin-polarised): 10 s on 4 vCPUs (AMD EPYC).", "Our DFT code, r²SCAN+rVV10 single point (12 atoms, 100 k-points): 12 s on 16 vCPUs (Intel Xeon).", "Our DFT code, r²SCAN+rVV10 relaxation (12 atoms, 3×3×3 k-mesh, 5 steps): 10 s on 16 vCPUs (Intel Xeon).", "Our DFT code, r²SCAN+rVV10 single point with band energies, 3 runs (12 atoms, 3×3×3 k-mesh): from 9 s (bands at 36 k-points) to 17 s (bands at 61 k-points) on 16 vCPUs (Intel Xeon), summing to 39 s.", "Together these used 18 vCPU-minutes."]}}